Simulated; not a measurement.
{"formula": "Mg2VWO6", "space_group": "P2_1/c", "property": "a calculation that gave no result", "of": {"calculation": "magnetocrystalline anisotropy", "settings": {"functional": "r2SCAN", "self-consistent": false}}, "method": {"name": "magnetocrystalline anisotropy, for the crystal as relaxed in r²SCAN+U (U = 1 eV on V and 3 eV on W)", "program": "dft"}, "notes": ["The remaining notes are on the crystal's structure and ground state.", "The gap in r²SCAN+U may be too narrow, but a U on Mo or W can also open a gap in a crystal that is really a metal.", "The magnetic orders were compared without spin–orbit coupling, which is strong on W, and can change which is lowest.", "r²SCAN+U can choose the wrong magnetic order, or give one to a crystal that really has none."], "caution": "The crystal's structure or ground state is in some doubt; see the notes after the results.", "structure": {"cell": {"a": 5.155, "b": 5.27, "c": 9.129, "beta": 124.25}, "sites": [["Mg", "4e", 0.2483, 0.0469, 0.7471], ["V", "2a", 0, 0, 0], ["W", "2d", 0.5, 0, 0.5], ["O", "4e", 0.1083, 0.1841, 0.4338], ["O", "4e", 0.2689, 0.6914, 0.4332], ["O", "4e", 0.3754, 0.0725, 0.2508]], "relaxed_in": "r²SCAN+U (U = 1 eV on V and 3 eV on W)", "starting_structure": "a calculated one from the Alexandria database"}, "ground_state": {"method": "r²SCAN+U", "program": "dft", "energy_above_hull_meV_per_atom": 94, "magnetic_order": "antiferromagnetic"}, "notes_on_the_results": {"notes": ["The anisotropy is not settled, since the spins' response to spin–orbit coupling comes out unstable. An unstable response may be the method's fault, or the calculated collinear order may be no minimum.", "The remaining notes are on the crystal's structure and ground state.", "Another structure of this formula, one from the Materials Project in space group R3, lies 17 meV per atom below the crystal.", "The lowest calculated mixture of competing phases rests on the fitted energy of W, with which that metal's compounds are usually off by 0.1 eV for each of its atoms, and seldom by over 0.3. Alloys and other metal-rich compounds of W are left out in r²SCAN+U, and one of them might lower the mixture."]}, "run_times": {"this_calculation": ["r²SCAN single point with force-theorem magnetic anisotropy, stopped by an error, 3 runs (20 atoms, 54 k-points, spin-polarised): 55 s to 1.8 min each on 16 vCPUs, summing to 3.6 min."]}}